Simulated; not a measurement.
{"formula": "CeHfTi2O8", "space_group": "I-4", "property": "spin–orbit splittings at the band edges", "method": {"name": "r²SCAN with spin–orbit coupling", "program": "dft", "known_error": "In our tests on 11 semiconductors with no atom heavier than tellurium, r²SCAN's split-off energies were typically 5% under the measured ones (in Carrier and Wei, arXiv:cond-mat/0403409), while its gaps are usually too narrow, and its spin splittings have had only one test against measurement (Sakano et al., arXiv:1205.3005)."}, "notes": ["The bands, and so the gap, were made self-consistent with spin–orbit coupling, with no atom moved.", "Coordinates of k are in the reciprocal axes of the conventional cell.", "The remaining notes are on the crystal's structure and ground state.", "The gap in r²SCAN is typically 20 to 30% too narrow, by our tests.", "With spin–orbit coupling a gap in r²SCAN is usually too narrow, so it needn't be nearer the real one than the gap without."], "values": {"r²SCAN_gap_without_the_coupling_eV": 2.12, "r²SCAN_gap_with_the_coupling_eV": 1.96, "valence_top_at": "near k = (0.59, 0.07, 0.02)", "conduction_bottom_at": "near k = (0.39, 0.17, 0.02)", "valence_spin_splitting_meV": 57, "conduction_spin_splitting_meV": 35}, "structure": {"cell": {"a": 5.048, "c": 10.748}, "sites": [["Ce", "2a", 0, 0, 0], ["Hf", "2c", 0, 0.5, 0.25], ["Ti", "2b", 0, 0, 0.5], ["Ti", "2d", 0, 0.5, 0.75], ["O", "8g", 0.1674, 0.262, 0.4097], ["O", "8g", 0.1897, 0.7608, 0.8309]], "relaxed_in": "r²SCAN", "starting_structure": "a calculated one from the Alexandria database"}, "ground_state": {"method": "r²SCAN", "program": "dft", "energy_above_hull_meV_per_atom": 51, "magnetic_order": "none"}, "notes_on_the_results": {"notes": ["Without the coupling, neither edge is a threefold level that lies clear of the other bands, so no split-off energy is given.", "Spins at the valence edge: the band's two branches lie 57 meV apart. The edge is a valley away from the k-points at which time reversal makes them meet, so it has no linear coefficient.", "Spins at the conduction edge: the band's two branches lie 35 meV apart. The edge is a valley away from the k-points at which time reversal makes them meet, so it has no linear coefficient. Of such points the band comes nearest to the edge at the zone-boundary point k = (0.5, 0.5, 0), 14 meV higher, near which its branches part by 2αk, with α of 0.09 eV Å roughly along [2 3 0] and next to nothing across it."]}, "run_times": {"this_property": ["r²SCAN+SOC single point with band energies (12 atoms, 75 k-points, with a search for the band edges over many further k-points): 45 s on 16 vCPUs (Intel Xeon)."]}}